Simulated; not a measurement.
{"formula": "LaAu2Ge3", "space_group": "I4/mmm", "property": "orbital make-up of the electronic states", "method": {"name": "r²SCAN, with Löwdin's projections of the states", "program": "our DFT code", "known_error": "In our tests on 61 crystals, our DFT code and VASP agreed within 0.05 eV on a centre and 1 point on a share nine times in ten, but another choice of orbitals often changes a share by 10 to 60% of itself, and typically moves a centre by 0.1 eV, or by 0.3 for an early metal's d and 0.7 for a metal's p."}, "notes": ["Our DFT code projects the states on free atoms' orbitals, made orthogonal by Löwdin's method, and our own script averages over energy, so counts and shares are approximate.", "A shell's centre is the mean energy of the middle 80% of its filled states, over all its element's atoms, and its marks are the means around their 10% and 90% points. Its count includes its share of the bonds, so a formally empty shell has one too.", "Energies are from the Fermi level, and states are counted down to −12 eV, or −17 for La 5d, Ge 4s and Ge 4p. A shell may have gaps between its marks, so its centre is a mean and needn't be a level. Weight in a distant band can pull a mark far out, and the centre too.", "Densities of states are of both spins, and are converged to about 5%, except beside narrow peaks and in dips. Those at the Fermi level are averaged over about 0.1 eV, so beside a steep edge they take in its tail.", "The rest of the states lies in shells that aren't named, such as most elements' outer s, or in no orbital, as between the atoms. Most metals' empty p shells aren't projected on, so their neighbours' counts and shares take in part of that weight.", "The d shell of La is wide enough to take in part of the neighbours' states, so its weight in the filled states and at the Fermi level can be too high.", "The f shell of La is empty in the free atom, so its count is mixed in from other states, and its weight in the filled states and at the Fermi level depends much on the projection.", "These states are calculated without spin–orbit coupling, which would split Au 5d."], "values": {"filled_shells": {"La 5d": {"electrons_per_atom": 2.2, "centre_eV": -2.79, "lower_mark_eV": -8.2, "upper_mark_eV": -0.5}, "La 4f": {"electrons_per_atom": 0.2, "centre_eV": -2.02, "lower_mark_eV": -6.1, "upper_mark_eV": -0.3}, "Au 5d": {"electrons_per_atom": 9.5, "centre_eV": -5.53, "lower_mark_eV": -6.9, "upper_mark_eV": -3.6}, "Ge 4s": {"electrons_per_atom": 1.5, "centre_eV": -8.86, "lower_mark_eV": -11.2, "upper_mark_eV": -3.0}, "Ge 4p": {"electrons_per_atom": 2.8, "centre_eV": -3.59, "lower_mark_eV": -7.6, "upper_mark_eV": -0.8}}, "states_at_the_fermi_level_per_eV_per_atom": 0.31, "mean_states_per_eV_per_atom_in_ranges_from_the_fermi_level": {"−1.5 to 0 eV": 0.41, "−0.3 to 0 eV": 0.31, "0 to 0.3 eV": 0.32, "0 to 1.5 eV": 0.4}, "shares_at_the_fermi_level_percent": {"Ge 4p": 46, "La 5d": 24, "Au 5d": 11, "Ge 4s": 8, "La 4f": 4, "the rest": 7}, "states_at_the_fermi_level_per_eV_per_atom_of_its_element": {"La 5d": 0.45, "La 4f": 0.084, "Au 5d": 0.1, "Ge 4s": 0.051, "Ge 4p": 0.29}}, "structure": {"cell": {"a": 4.418, "c": 26.006}, "sites": [["La", "4e", 0, 0, 0.1494], ["Au", "4d", 0, 0.5, 0.25], ["Au", "4e", 0, 0, 0.4012], ["Ge", "4e", 0, 0, 0.3047], ["Ge", "8g", 0, 0.5, 0.0475]], "relaxed_in": "r²SCAN", "starting_structure": "a calculated one from the Alexandria database"}, "ground_state": {"method": "r²SCAN", "program": "our DFT code", "energy_above_hull_meV_per_atom": 81, "magnetic_order": "none"}, "notes_on_the_results": {"notes": ["Within 1.5 eV of the Fermi level the density of states, per eV and atom and averaged over about 0.1 eV, is highest (0.95) at the upper end of that range. Within 1.5 eV of the Fermi level it is lowest (0.24) at +0.50 eV."]}, "run_times": {"this_property": ["Our DFT code, r²SCAN single point with density of states (12 atoms, 8×8×8 k-mesh, 15×15×15 k-mesh for the density of states): 38 s on 16 vCPUs (AMD EPYC)."]}}